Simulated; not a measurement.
{"formula": "NaGaH3BP2O10", "space_group": "C2/c", "property": "electric field gradients and quadrupole couplings", "method": {"name": "r²SCAN", "program": "dft", "known_error": "In our tests on 74 crystals, 83 quadrupole couplings of various elements lay typically 10% from the measured ones, and within 25% four times in five, though small ones can be far off."}, "notes": ["The gradients are for atoms at rest. Vzz is the tensor's principal value of largest size. A coupling is the size of eQVzz/h, for the isotope's tabulated quadrupole moment Q (Stone, IAEA, INDC(NDS)-0833, 2021). A site's number counts its element's sites in the structure's order.", "Our tests had no ²H. Where water or a CH₃, NH₃ or NH₄ group turns, a measured coupling is an average, and can be far smaller.", "The remaining notes are on the crystal's structure and ground state.", "The gap in r²SCAN is typically 20 to 30% too narrow, by our tests."], "caution": "Some of these results are doubtful; see the notes after them.", "values": {"sites": {"Na": {"Vzz_1e21_V_per_m2": 0.3, "asymmetry": 0.74, "isotope": "23Na", "quadrupole_coupling_size_MHz": 0.746, "highest_NQR_line_MHz": 0.405}, "Ga": {"Vzz_1e21_V_per_m2": 2.7, "asymmetry": 0.8, "Vzz_axis": "towards a neighbouring O", "isotope": "69Ga", "quadrupole_coupling_size_MHz": 11.2, "highest_NQR_line_MHz": 6.16}, "H1": {"Vzz_1e21_V_per_m2": 0.41, "asymmetry": 0.81, "isotope": "2H", "quadrupole_coupling_size_MHz": 0.028, "highest_NQR_line_MHz": 0.027}, "H2": {"Vzz_1e21_V_per_m2": 3.67, "asymmetry": 0.13, "isotope": "2H", "quadrupole_coupling_size_MHz": 0.253, "highest_NQR_line_MHz": 0.198}, "B": {"Vzz_1e21_V_per_m2": -0.21, "asymmetry": 0.45, "isotope": "11B", "quadrupole_coupling_size_MHz": 0.203, "highest_NQR_line_MHz": 0.105}, "P": {"Vzz_1e21_V_per_m2": 3.05, "asymmetry": 0.4}, "O1": {"Vzz_1e21_V_per_m2": -14.0, "asymmetry": 0.63, "isotope": "17O", "quadrupole_coupling_size_MHz": 8.68, "highest_NQR_line_MHz": 2.44}, "O2": {"Vzz_1e21_V_per_m2": 12.1, "asymmetry": 0.45, "isotope": "17O", "quadrupole_coupling_size_MHz": 7.47, "highest_NQR_line_MHz": 2.16}, "O3": {"Vzz_1e21_V_per_m2": 9.01, "asymmetry": 0.67, "isotope": "17O", "quadrupole_coupling_size_MHz": 5.58, "highest_NQR_line_MHz": 1.56}, "O4": {"Vzz_1e21_V_per_m2": 9.62, "asymmetry": 0.55, "isotope": "17O", "quadrupole_coupling_size_MHz": 5.96, "highest_NQR_line_MHz": 1.7}, "O5": {"Vzz_1e21_V_per_m2": 9.67, "asymmetry": 0.48, "isotope": "17O", "quadrupole_coupling_size_MHz": 5.98, "highest_NQR_line_MHz": 1.72}}}, "structure": {"cell": {"a": 10.395, "b": 8.114, "c": 9.074, "beta": 116.5}, "sites": [["Na", "4e", 0, 0.1351, 0.25], ["Ga", "4c", 0.25, 0.25, 0], ["H", "4d", 0.25, 0.25, 0.5], ["H", "8f", -0.0099, 0.3181, 0.9272], ["B", "4e", 0, 0.5298, 0.25], ["P", "8f", 0.2224, 0.0666, 0.6778], ["O", "8f", 0.0621, 0.3703, 0.9013], ["O", "8f", 0.1108, 0.4205, 0.2484], ["O", "8f", 0.1619, 0.1995, 0.5413], ["O", "8f", 0.1719, 0.1064, 0.11], ["O", "8f", 0.1743, 0.0983, 0.8105]], "relaxed_in": "r²SCAN", "starting_structure": "a measured one from the Crystallography Open Database"}, "ground_state": {"method": "r²SCAN", "program": "dft", "energy_above_hull_meV_per_atom": 0, "magnetic_order": "none"}, "notes_on_the_results": {"notes": ["By Löwdin's projections, Ga's p orbital along the axis of Vzz holds 0.40 electrons, and the two across it 0.42 each on average. These counts move charge from anions to cations, so they compare only between sites with like neighbours, and to about 0.03 electron. In our tests an imbalance of under 0.2 electron followed the gradient poorly.", "Where the asymmetry is near 1, Vzz's sign and axis say little.", "The remaining notes are on the crystal's structure and ground state.", "Learned potentials relaxed some other structures of this formula and put them higher, and DFT didn't calculate them, so one may still be lower."]}, "run_times": {"this_property": ["r²SCAN single point with electric field gradients (36 atoms, 128 k-points): 12 s on 16 vCPUs (AMD EPYC).", "r²SCAN single point (36 atoms, 128 k-points): 19 s on 16 vCPUs (AMD EPYC).", "Together these used 8.3 vCPU-minutes."]}}